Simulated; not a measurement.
{"formula": "CaRhSn5", "space_group": "P4/mmm", "property": "relaxed structure and formation energy", "method": {"name": "r²SCAN", "program": "dft", "known_error": "On alloys and other crystals with few anions or none in our tests, it missed measured formation enthalpies by 0.05 eV per atom and volumes by 1.5% on average. Its competing phases and elements may have used any of our builds. Put on one zero, their energies agreed within 0.13 meV per atom in nine of ten, but about one magnetic run in fifty ended in another state."}, "notes": ["A learned potential took the relaxation's first steps, and DFT finished it. No distortion of lower symmetry was looked for, except any that an order of spins or orbitals brings, so the crystal may be unstable against one.", "The values with spin–orbit coupling rest on a further run, with no atom moved. All the others leave it out.", "The hull is built from a list of measured and predicted phases of these elements, in the same method. Most of those were relaxed by a learned potential and then loosely by DFT, which in a few left the potential's cell as it was.", "In our tests the cohesive energies of 22 transition metals missed by 0.4 eV per atom on average, and a compound carries its elements' errors in proportion.", "The states at the Fermi level are averaged over about 0.1 eV.", "A label such as Sn1 counts that element's sites, in the structure's order.", "The formation energy is relative to fcc Ca, fcc Rh and grey Sn.", "Our list of phases has no other structure of this formula, so none was compared.", "r²SCAN puts grey tin, the reference for Sn, about 0.1 eV per atom too far below white tin, the metal (against the real difference in Mehl et al., arXiv:2010.07168). So a metal's formation energy can be about 0.1 eV too high for each Sn atom, as our fit to measured intermetallics also finds, with a wide scatter. That changes its energy above the hull only where elemental Sn is a competing phase."], "structure": {"cell": {"a": 4.672, "c": 7.791}, "sites": [["Ca", "1a", 0, 0, 0], ["Rh", "1b", 0, 0, 0.5], ["Sn", "1c", 0.5, 0.5, 0], ["Sn", "4i", 0, 0.5, 0.3053]], "relaxed_in": "r²SCAN", "before_relaxation": {"source": "a calculated one from the Alexandria database", "space_group": "P4/mmm", "cell": {"a": 4.712, "c": 7.832}, "sites": [["Ca", "1a", 0, 0, 0], ["Rh", "1b", 0, 0, 0.5], ["Sn", "1c", 0.5, 0.5, 0], ["Sn", "4i", 0, 0.5, 0.3041]]}}, "values": {"formation_energy_eV_per_atom": -0.332, "energy_above_hull_meV_per_atom": 79, "cohesive_energy_eV_per_atom": 3.74, "band_gap_eV": 0.0, "states_at_fermi_level_per_eV_per_atom": 0.31, "unenhanced_sommerfeld_coefficient_mJ_per_K2_per_mol_of_atoms": 0.74, "density_g_per_cm3": 7.19, "volume_Å3_per_atom": 24.29, "magnetic_order": "none", "formation_energy_with_spin_orbit_eV_per_atom": -0.329, "band_gap_with_spin_orbit_eV": 0.0, "states_at_fermi_level_with_spin_orbit_per_eV_per_atom": 0.31, "dimensions_of_bonding": 3, "is_polar": false, "nearest_neighbours_Å": {"Rh–Sn": 2.79, "Ca–Sn": 3.3}, "neighbours": {"Ca": "12 Sn (4 at 3.30 and 8 at 3.33 Å) [cuboctahedron]", "Rh": "8 Sn at 2.79 Å [cube]", "Sn1": "4 Ca at 3.30 Å and 8 Sn at 3.33 Å [cuboctahedron]", "Sn2": "2 Rh at 2.79 Å, 7 Sn (1 at 3.03, 4 at 3.30 and 2 at 3.33 Å) and 2 Ca at 3.33 Å"}, "shortest_distances_of_other_pairs_Å": {"Ca–Rh": 3.9}, "lowest_mixture_of_other_formulas": [{"formula": "Ca3Rh4Sn13", "space_group": "Pm-3n", "share_of_atoms": 0.714, "formation_energy_eV_per_atom": -0.494, "structure_is_from": "the Materials Project"}, {"formula": "Sn", "share_of_atoms": 0.179}, {"formula": "CaSn2", "space_group": "R-3m", "share_of_atoms": 0.107, "formation_energy_eV_per_atom": -0.548, "structure_is_by_analogy": true}], "energy_above_that_mixture_meV_per_atom": 79}, "notes_on_the_results": {"notes": ["No lower state came from starting with parallel or opposed spins."]}, "run_times": {"relaxation_and_ground_state": ["The learned potential PET-MAD, first guess at the structure, which DFT may not use (7 atoms): 8 s on 4 vCPUs (AMD EPYC).", "r²SCAN single point, 10 runs: from 8 s (7 atoms, 192 k-points, light settings) to 31 s (14 atoms, 128 k-points, spin-polarised, light settings) on 4 vCPUs (Intel Xeon), summing to 2.9 min.", "r²SCAN relaxation (7 atoms, 216 k-points, 4 steps): 22 s on 4 vCPUs (Intel Xeon).", "r²SCAN single point with band energies (7 atoms, 294 k-points, bands at 144 k-points): 21 s on 4 vCPUs (Intel Xeon).", "r²SCAN single point with density of states (7 atoms, 108 k-points, 864-point k-mesh for the density of states): 16 s on 4 vCPUs (Intel Xeon).", "r²SCAN+SOC single point with density of states (7 atoms, 108 k-points, 864-point k-mesh for the density of states): 26 s on 16 vCPUs (Intel Xeon).", "Together these used 23 vCPU-minutes."]}}